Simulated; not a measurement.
{"formula": "Cu6Hg3As4S12", "space_group": "R3", "property": "point defect", "of": {"defect": "Co on As's site", "site": ["As", "9b", 0.1698, 0.1164, 0.9906]}, "method": {"name": "HSE06 supercell at one k-point, with the atoms held where r²SCAN left them after a search in PBEsol, and corrected for its size", "program": "VASP 6.6.1, with our DFT code for the band gap and the permittivities, our DFT code for the step to the valence-band top, and pydefect 0.10.1 for the correction", "known_error": "Twelve levels of V to Ni in five semiconductors, none an oxide or halide, lay 0.2 eV too near the valence band on average and up to 0.75. Any check of this hybrid's levels against measurement, here or in the notes, used r²SCAN's step from the supercell's highest filled level to the valence-band top. None was repeated with the hybrid's own step, which is used here. That step is calculated in our DFT code, and is taken to be the same in VASP."}, "notes": ["Where Co has a partly filled d or f shell, its levels are less sure, since its structures and spins come from semilocal functionals, and a hybrid too can misplace such a shell.", "An electron that might trap itself beside it wasn't sought. Only the nearest neighbours are listed, so longer bonds may be left out.", "The remaining notes are on the crystal's structure and ground state.", "r²SCAN puts Cu's and Ag's filled d levels too high, so such a compound's gap is typically 0.6 to 1.1 eV too narrow, and can close."], "caution": "Some of these results are doubtful; see the notes after them.", "structure": {"cell": {"a": 13.78, "c": 9.332}, "sites": [["Cu", "9b", 0.0347, 0.5964, 0], ["Cu", "9b", 0.0515, 0.1551, 0.6728], ["Hg", "9b", 0.109, 0.3638, 0.9971], ["As", "3a", 0, 0, 0.3093], ["As", "9b", 0.1698, 0.1164, 0.9906], ["S", "9b", 0.0386, 0.6099, 0.754], ["S", "9b", 0.0588, 0.1665, 0.4266], ["S", "9b", 0.11, 0.3448, 0.7197], ["S", "9b", 0.1933, 0.1295, 0.7486]], "relaxed_in": "r²SCAN", "starting_structure": "a measured one from the Crystallography Open Database"}, "values": {"host_band_gap_eV": 1.25, "stable_charges": [0, -1], "transition_levels": [{"charges": "0/-1", "above_valence_band_eV": 0.02, "below_conduction_band_eV": 1.23}]}, "ground_state": {"method": "r²SCAN", "program": "our DFT code", "energy_above_hull_meV_per_atom": 29, "magnetic_order": "none"}, "notes_on_the_results": {"notes": ["Charges from +2 to −4 were calculated, in a supercell of 50 atoms whose images lie 10.1 Å apart. There, at one mean-value k-point, away from Γ, VASP relaxed 41 defect structures with PBEsol, and then, with r²SCAN, the best at each charge that the defect held. A relaxation stops, often at its first step in the second functional, once it is predicted to gain under 4 meV more in the first or 8 meV in the second, and that gain is counted. One that runs out of steps may have up to 50 meV left. The size correction (after Kumagai and Oba) uses a static permittivity of 15.3 to 15.5 by axis, from our DFT code's perturbation theory with r²SCAN. That functional gives this crystal a direct gap of only 0.53 eV, so the permittivity is a rough one, from a coarse k-mesh that avoids the points of high symmetry. Of two sites it is on the one that is lowest at a charge of 0, by 0.20 eV in PBEsol. Its other charges were started only there, and on another site its levels may differ.", "VASP then ran HSE06 on four of the defect's structures and on the perfect cell, with the atoms held. Those are the states that were stable in r²SCAN or might become so, with any other spin that lay lowest in PBEsol but that neither of the two could hold, and the hybrid hasn't tested any other charge. The valence-band top is the perfect cell's highest level, moved by HSE06's own step from its k-point to the true top, and the gap of 1.2 eV is HSE06's by our DFT code. These values leave out spin–orbit coupling, which hardly changes the ground state's gap. The step from the perfect cell's highest filled level to the valence-band top is 0.27 eV, by two HSE06 runs in our DFT code on r²SCAN's structures: the perfect supercell at its one k-point, and the crystal's own cell on a k-mesh. Having only one k-point shifts that level, usually downwards through the exact exchange, and counting the step from it cancels that error.", "As the Fermi level rises through the gap, the defect's charge goes from 0 to −1. (0/−1) lies 0.02 eV above the valence-band top and 1.23 eV below the conduction-band bottom. No positive state was found to be stable in the gap.", "Counting from the valence-band top, the study from r²SCAN's energies, in the same gap, has (0/−1) at 0.54 eV.", "At a charge of 0, with four unpaired electrons and 69% of the atoms' spin on one Co, it has 3 S at 2.16 to 2.19 Å, where As had 3 S at 2.28 to 2.33 Å, and lies 1.2 Å off the site. At a charge of −1, with three unpaired electrons and 88% of the atoms' spin on one Co, it has 3 S at 2.18 to 2.23 Å, where As had 3 S at 2.28 to 2.33 Å, and lies 1.3 Å off the site.", "At least one of VASP's SCFs in the hybrid diverged. Our script discards such an SCF and tries again, with gentler mixing or else by direct minimisation (ALGO = All), which the inputs here may not show. A retry can fail too, or end in an electronic state that isn't the lowest."]}, "run_times": {"this_property": ["Our DFT code, HSE06 single point with band energies (25 atoms, 28 k-points, bands at 2 k-points): 4.8 min on 16 vCPUs (AMD EPYC).", "Our DFT code, r²SCAN single point with band energies (25 atoms, 54 k-points, bands at 4 k-points): 15 s on 16 vCPUs (AMD EPYC).", "Our DFT code, r²SCAN DFPT permittivity and Born charges with their ground state (25 atoms, 3×3×3 k-mesh): 11 min on 16 vCPUs (AMD EPYC).", "Our DFT code, r²SCAN DFPT Γ-point phonons with their ground state (25 atoms, 3×3×3 k-mesh): 2.9 min on 16 vCPUs (AMD EPYC).", "pydefect, finite-size charge corrections, 49 runs: 2 to 3 s each on 4 vCPUs, summing to 2.0 min.", "Our DFT code, HSE06 single point of the perfect supercell for the step to the valence-band top (50 atoms, 1 k-point): 46 s on 16 vCPUs (Intel Xeon).", "Our DFT code, HSE06 single point with band edges for the step to the valence-band top (25 atoms, 64 k-points): 1.9 min on 16 vCPUs (Intel Xeon).", "Its runs, timed or not, include those on the perfect crystal, and the semilocal search for the defect's structures."]}}